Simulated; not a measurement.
{"formula": "Zn8O2(BO3)3(OH)3", "space_group": "R32", "property": "relaxed structure and formation energy", "method": {"name": "r²SCAN", "program": "dft", "known_error": "On oxides and halides in our tests, it missed measured formation enthalpies by 0.07 eV per atom and volumes by 1% on average. Its competing phases and elements may have used any of our builds. Put on one zero, their energies agreed within 0.13 meV per atom in nine of ten, but about one magnetic run in fifty ended in another state."}, "notes": ["A learned potential took the relaxation's first steps, and DFT finished it. No distortion of lower symmetry was looked for, except any that an order of spins or orbitals brings, so the crystal may be unstable against one.", "The hull is built from a list of measured and predicted phases of these elements, in the same method. Most of those were relaxed by a learned potential and then loosely by DFT, which in a few left the potential's cell as it was.", "A label such as Zn1 counts that element's sites, in the structure's order.", "The formation energy is relative to hcp Zn, H₂ molecules, α-rhombohedral B and O₂ molecules.", "Our list of phases has no other structure of this formula, so none was compared.", "The relaxed crystal is itself among the listed phases, one from the Materials Project.", "The gap in r²SCAN is typically 20 to 30% too narrow, by our tests."], "structure": {"cell": {"a": 8.134, "c": 17.562}, "sites": [["Zn", "6c", 0, 0, 0.4075], ["Zn", "18f", 0.0219, 0.7921, 0.7481], ["H", "9d", 0.8596, 0, 0], ["B", "9e", 0.2977, 0, 0.5], ["O", "6c", 0, 0, 0.2958], ["O", "9d", 0.7424, 0, 0], ["O", "9e", 0.4681, 0, 0.5], ["O", "18f", 0.0707, 0.501, 0.111]], "relaxed_in": "r²SCAN", "before_relaxation": {"source": "a calculated one from the Materials Project", "space_group": "R32", "cell": {"a": 8.239, "c": 17.876}, "sites": [["Zn", "6c", 0, 0, 0.4082], ["Zn", "18f", 0.0227, 0.7922, 0.7479], ["H", "9d", 0.8603, 0, 0], ["B", "9e", 0.2981, 0, 0.5], ["O", "6c", 0, 0, 0.2965], ["O", "9d", 0.7431, 0, 0], ["O", "9e", 0.4677, 0, 0.5], ["O", "18f", 0.0697, 0.5003, 0.1117]]}}, "values": {"formation_energy_eV_per_atom": -1.787, "energy_above_hull_meV_per_atom": 30, "cohesive_energy_eV_per_atom": 4.54, "band_gap_eV": 3.03, "gap_is_direct": false, "least_direct_gap_eV": 3.15, "density_g_per_cm3": 3.87, "volume_Å3_per_atom": 11.98, "magnetic_order": "none", "dimensions_of_bonding": 3, "is_polar": false, "nearest_neighbours_Å": {"H–O": 0.95, "B–O": 1.37, "Zn–O": 1.93}, "neighbours": {"Zn1": "4 O (1 at 1.96 and 3 at 1.98 Å) [ZnO₄ tetrahedron]", "Zn2": "4 O (1 at 1.93, 2 at 1.95 and 1 at 1.97 Å) [ZnO₄ tetrahedron, angles 101 to 114°]", "H": "1 O at 0.95 Å, facing 2 O at 2.84 Å (O–H···O 140°, beyond van der Waals contact)", "B": "3 O (2 at 1.37 and 1 at 1.39 Å)", "O1": "4 Zn (3 at 1.95 and 1 at 1.96 Å)", "O2": "1 H at 0.95 Å and 2 Zn at 1.93 Å (Zn–O–Zn 121°)", "O3 and O4": "1 B at 1.37 to 1.39 Å and 2 Zn at 1.95 to 1.98 Å"}, "shortest_distances_of_other_pairs_Å": {"Zn–Zn": 3.09}, "lowest_mixture_of_other_formulas": [{"formula": "Zn4B6O13", "space_group": "I-43m", "share_of_atoms": 0.411, "formation_energy_eV_per_atom": -2.308, "structure_is_from": "the Materials Project"}, {"formula": "ZnO", "space_group": "P6_3mc", "share_of_atoms": 0.321, "formation_energy_eV_per_atom": -1.636, "structure_is_from": "the Materials Project"}, {"formula": "Zn(OH)2", "space_group": "P2_12_12_1", "share_of_atoms": 0.268, "formation_energy_eV_per_atom": -1.282, "structure_is_from": "the Materials Project"}], "energy_above_that_mixture_meV_per_atom": 30}, "measured": ["Measured: density 3.956 g/cm³ (X-ray density, X-ray diffraction)."], "notes_on_the_results": {"notes": ["Through its 4 O, Zn1 shares corners with 6 Zn (Zn–O–Zn 113 to 118°) and 3 B. Through its 4 O, Zn2 shares corners with 6 Zn (Zn–O–Zn 105 to 121°) and 2 B. Through its 3 O, B shares corners with 6 Zn.", "No moments survive from a start with parallel spins.", "The band gap is indirect, from the zone-boundary point k = (0, 0.5, 1) to Γ. The least direct gap lies at Γ. Here k is in the reciprocal axes of the conventional cell."]}, "run_times": {"relaxation_and_ground_state": ["The learned potential PET-MAD, first guess at the structure, which DFT may not use (28 atoms): 16 s on 4 vCPUs (AMD EPYC).", "r²SCAN single point, 2 runs (28 atoms): 19 s (5×5×5 k-mesh) and 26 s (3×3×3 k-mesh, spin-polarised) on 4 vCPUs.", "r²SCAN relaxation (28 atoms, 3×3×3 k-mesh, 5 steps): 37 s on 4 vCPUs (Intel Xeon Platinum 8175M).", "r²SCAN single point with band energies, 3 runs (28 atoms, 3×3×3 k-mesh): from 27 s (bands at 19 k-points) to 48 s (bands at 43 k-points) on 4 vCPUs (Intel Xeon 6975P-C), summing to 1.7 min.", "Together these used 13 vCPU-minutes."]}}